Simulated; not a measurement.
{"series": "Rh(EtCp)(chd)* (EtCp is ethylcyclopentadienyl, C7H9) (chd is 1,3-cyclohexadiene, C6H8), on the clean faces of conductors", "what_changes": "the face", "about": "These values are gathered from the members' own records, and the series may have further members that aren't given here. A pair of members is compared in the methods that have both. The methods disagree on it if two put it in opposite orders, each by more than any stated margin, and it's otherwise too close to tell if one is within that margin. Signs are counted likewise. A percentage is null where the mean size is within the margin. Agreement between methods doesn't show that they're right.", "quantities": [{"quantity": "the energy of Rh(EtCp)(chd)(g) → Rh(EtCp)(chd)*, in eV", "methods_and_checks": ["Plane-wave PAW DFT. rev-vdW-DF2 made the structures and vibrations, from starts that learned potentials proposed, and r²SCAN+rVV10, optB88-vdW and RPBE are single points on those structures. optB88-vdW is close kin to rev-vdW-DF2, so their agreement shows little, and RPBE has no dispersion, so it binds large fragments too weakly. A star marks what is adsorbed. Each fragment is alone in its cell on a clean face, where a film that grows is crowded and rough. Energies are electronic, with no zero-point energy unless they say so. Against 9 binding energies of H, O and small molecules on Ru, Rh and Ir, derived from measurements, the mean absolute error was 0.33 eV (29% of the mean size) in rev-vdW-DF2, 0.49 (43%) in r²SCAN+rVV10, 0.33 (29%) in optB88-vdW and 0.29 (25%) in RPBE. In rev-vdW-DF2, all of them were too strong. RPBE's error is mostly that of NH₃ and two alkanes, which it binds too weakly or not at all. In rev-vdW-DF2, 7 differences between them of over 0.2 eV (0.61 on average) were 25% off, and 100% had the right sign. So rev-vdW-DF2 missed our pass mark (0.2 eV and 25%, with differences under 50% off and 85% right in sign). Trends between faces are barely tested. No measured case had a halogen, a precursor or a large ligand, or was on Mo or a compound. In all 26 whole reactions that were checked against tabulated enthalpies (of metal halides, carbonyls and RuO₄), all four methods put the way from the gaseous precursor to the film too far uphill, by a mean 1.6 to 1.9 eV a molecule (47% to 57% of the mean size). Their spread doesn't show this error, and how it's shared among the steps is unknown."], "members": [{"member": "Rh(100)", "rev-vdW-DF2": -1.87, "r²SCAN+rVV10": -2.33, "optB88-vdW": -1.86, "RPBE": 0.2}, {"member": "Rh(111)", "rev-vdW-DF2": -1.5, "r²SCAN+rVV10": -1.91, "optB88-vdW": -1.52, "RPBE": 0.54}, {"member": "Rh(211)", "note": "It has a ring that lies on the slab, and holds its Rh by only one carbon, so it's well on the way to splitting.", "rev-vdW-DF2": -3.63, "r²SCAN+rVV10": -4.24, "optB88-vdW": -3.56, "RPBE": -0.45}], "agreement": {"margin": 0.05, "all methods but RPBE": {"on_each_member's_sign": {"agree": 3, "disagree": 0}, "on_each_pair's_order": {"agree": 3, "disagree": 0}}, "all methods": {"on_each_member's_sign": {"agree": 1, "disagree": 2}, "on_each_pair's_order": {"agree": 3, "disagree": 0}}, "r²SCAN+rVV10 against rev-vdW-DF2": {"on_each_member's_sign": {"agree": 3, "disagree": 0}, "on_each_pair's_order": {"agree": 3, "disagree": 0}, "mean_difference": -0.493, "mean_absolute_difference_as_percent_of_the_mean_size": 21.1, "mean_absolute_difference_in_changes_between_members_as_percent_of_their_mean_size": 9.4}, "optB88-vdW against rev-vdW-DF2": {"on_each_member's_sign": {"agree": 3, "disagree": 0}, "on_each_pair's_order": {"agree": 3, "disagree": 0}, "mean_difference": 0.02, "mean_absolute_difference_as_percent_of_the_mean_size": 1.4, "mean_absolute_difference_in_changes_between_members_as_percent_of_their_mean_size": 4.2}, "RPBE against rev-vdW-DF2": {"on_each_member's_sign": {"agree": 1, "disagree": 2}, "on_each_pair's_order": {"agree": 3, "disagree": 0}, "mean_difference": 2.43, "mean_absolute_difference_as_percent_of_the_mean_size": 104.1, "mean_absolute_difference_in_changes_between_members_as_percent_of_their_mean_size": 53.5}}}]}